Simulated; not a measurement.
{"formula": "ScTaS4", "space_group": "P2/m", "property": "spin–orbit splittings at the band edges", "method": {"name": "r²SCAN with spin–orbit coupling", "program": "dft", "known_error": "In our tests on 11 semiconductors with no atom heavier than tellurium, r²SCAN's split-off energies were typically 5% under the measured ones (in Carrier and Wei, arXiv:cond-mat/0403409), while its gaps are usually too narrow, and its spin splittings have had only one test against measurement (Sakano et al., arXiv:1205.3005)."}, "notes": ["The bands, and so the gap, were made self-consistent with spin–orbit coupling, with no atom moved.", "The crystal has an inversion, which with time reversal keeps every level twofold, so no band's spins are split.", "Coordinates of k are in the reciprocal axes of the conventional cell."], "caution": "The crystal's structure or ground state is in some doubt; see the notes after the results.", "values": {"r²SCAN_gap_without_the_coupling_eV": 0.32, "r²SCAN_gap_with_the_coupling_eV": 0.29, "valence_top_at": "Γ", "conduction_bottom_at": "zone-boundary point k = (0, 0, 0.5)", "valence_spin_splitting_meV": 0, "valence_spin_splitting_coefficient_α_eV_Å": 0, "conduction_spin_splitting_meV": 0, "conduction_spin_splitting_coefficient_α_eV_Å": 0}, "structure": {"cell": {"a": 6.214, "b": 3.538, "c": 5.781, "beta": 90.02}, "sites": [["Sc", "1a", 0, 0, 0], ["Ta", "1e", 0.5, 0.5, 0], ["S", "2m", 0.3451, 0, 0.2476], ["S", "2n", 0.1837, 0.5, 0.755]], "relaxed_in": "r²SCAN+rVV10", "starting_structure": "a calculated one from the Alexandria database"}, "ground_state": {"method": "r²SCAN+rVV10", "program": "dft", "energy_above_hull_meV_per_atom": 18, "magnetic_order": "none"}, "notes_on_the_results": {"notes": ["Without the coupling, neither edge is a threefold level that lies clear of the other bands, so no split-off energy is given.", "The remaining notes are on the crystal's structure and ground state.", "In r²SCAN+rVV10, a gap as narrow as this crystal's is often half the real one, or less."]}, "run_times": {"this_property": ["r²SCAN single point, 2 runs (6 atoms): 7 s (72 k-points) and 12 s (288 k-points) on 4 vCPUs (AMD EPYC).", "r²SCAN single point with band energies (6 atoms, 168 k-points, bands at 288 k-points): 7 s on 16 vCPUs (AMD EPYC).", "r²SCAN single point with band energies, 2 runs (6 atoms, 168 k-points): 11 s (bands at 10 k-points) and 12 s (bands at 51 k-points) on 4 vCPUs (AMD EPYC).", "r²SCAN+SOC single point with band energies (6 atoms, 120 k-points, with a search for the band edges over many further k-points): 7 s on 16 vCPUs (AMD EPYC).", "Together these used 6.5 vCPU-minutes."]}}